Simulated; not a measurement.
{"formula": "Ti3Ga", "space_group": "I4/mmm", "property": "plasma frequency and Fermi velocity", "method": {"name": "r²SCAN", "program": "The DFT code and BoltzTraP2 26.3.1", "known_error": "In our tests on 28 metals, its plasma frequencies missed the measured ones by 13% in the median and were mostly too high, most of all in the magnets Fe and FeSn, at 1.7 and 2.6 times the measured."}, "notes": ["BoltzTraP2 interpolated the bands from 1256 irreducible k-points. The sums over the Fermi surface are at 300 K, without spin–orbit coupling, averaged over magnetic domains. The plasma frequency is Drude's, unscreened. All electrons are taken to have one mean free path λ, which isn't calculated. Correlations that make electrons heavier are left out.", "These are the figures of the magnetic order that is given, and can change much with that order."], "caution": "The crystal's structure or ground state is in some doubt; see the notes after the results.", "values": {"plasma_frequency_eV": 2.47, "rms_fermi_velocity_1e5_m_per_s": 2.33, "resistivity_times_mean_free_path_1e-16_ohm_m2": 21.9, "lowest_plasma_frequency_eV": 1.7, "highest_plasma_frequency_eV": 2.77, "resistivity_times_mean_free_path_along_best_axis_1e-16_ohm_m2": 18.4, "resistivity_times_mean_free_path_along_worst_axis_1e-16_ohm_m2": 35.1}, "structure": {"cell": {"a": 3.907, "c": 8.586}, "sites": [["Ti", "2a", 0, 0, 0], ["Ti", "4d", 0, 0.5, 0.25], ["Ga", "2b", 0, 0, 0.5]], "relaxed_in": "r²SCAN", "starting_structure": "a calculated one from the Open Quantum Materials Database"}, "ground_state": {"method": "r²SCAN", "program": "dft", "energy_above_hull_meV_per_atom": 5, "magnetic_order": "antiferromagnetic"}, "notes_on_the_results": {"notes": ["The plasma frequency is 2.77 eV in the ab plane and 1.70 along c, with a root mean square of 2.47. On their own k-mesh, these sums have 0.70 states per eV and atom at the Fermi level.", "The resistivity times λ is 18.4 × 10⁻¹⁶ Ω m² in the ab plane and 35.1 along c, with a harmonic mean of 21.9.", "The remaining notes are on the crystal's structure and ground state.", "The crystal lies 5 meV per atom above another structure of this formula, a measured one (COD 1523233) in space group P6_3/mmc.", "DFT often gives a metal weak moments that the real one lacks, so this one's may not be real.", "In its magnetic order, a distortion strains the crystal by up to 0.8% and shifts atoms by up to 0.01 Å, which is averaged out in the structure that is given."]}, "run_times": {"this_property": ["r²SCAN single point with band energies, 6 runs (8 atoms, 1,600 k-points, spin-polarised): from 24 s (bands at 320 k-points) to 47 s (bands at 409 k-points) on 16 vCPUs, summing to 3.3 min.", "BoltzTraP2, band interpolation and Boltzmann transport, 3 runs (8 atoms, 14 bands): from 7 s (182 irreducible k-points) to 16 s (1,256 irreducible k-points) on 4 vCPUs (AMD EPYC), summing to 31 s.", "Together these used 55 vCPU-minutes."]}}